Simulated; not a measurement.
{"formula": "C4H8K2N4NiO10", "space_group": "P2_1/c", "property": "Bader charges", "method": {"name": "r²SCAN+U+rVV10 (U = 2.4 eV on Ni), with Bader's analysis of the density", "program": "our DFT code", "known_error": "In our tests on over 100 crystals, our DFT code's and VASP's mean charges of an element differed by 0.01 e in the median, and by about 0.3 e at most, in perchlorates, where our DFT code's match a calculation with all the electrons."}, "notes": ["Sites are numbered by element in the order of the structure's list, and are given only where an element's atoms differ by 0.05 e or more.", "A Bader charge is not an oxidation state: in a salt it's usually smaller, and in an alloy it also counts how the atoms share the space.", "Our own script averages the atoms' charges, and gives any maximum of the density on a bond between two like atoms of a non-metal or metalloid to those atoms.", "The remaining notes are on the crystal's structure and ground state.", "In a compound of low-spin Fe, Co or Ni without moments, the gap in r²SCAN+U+rVV10 can be too wide as well as too narrow."], "values": {"mean_charges_e": {"K": 0.88, "Ni": 1.0, "C": 1.5, "O": -1.09, "N": -0.74, "H": 0.64}, "charges_of_unlike_sites_e": {"O1": -0.84, "O2": -0.81, "O3": -1.28, "O4": -1.27, "O5": -1.26}, "mean_basin_volumes_Å3": {"K": 19.0, "Ni": 11.4, "C": 5.1, "O": 15.5, "N": 10.7, "H": 1.6}}, "structure": {"cell": {"a": 3.627, "b": 19.654, "c": 8.156, "beta": 104.91}, "sites": [["K", "4e", 0.0838, 0.2329, 0.6439], ["Ni", "2a", 0, 0, 0], ["C", "4e", 0.2347, 0.6325, 0.5653], ["C", "4e", 0.2724, 0.617, 0.3881], ["O", "4e", 0.0497, 0.5871, 0.7935], ["O", "4e", 0.1613, 0.5375, 0.1767], ["O", "4e", 0.3007, 0.6908, 0.6279], ["O", "4e", 0.3897, 0.6619, 0.3031], ["O", "4e", 0.3889, 0.1361, 0.4734], ["N", "4e", 0.1219, 0.578, 0.6334], ["N", "4e", 0.1574, 0.5549, 0.3426], ["H", "4e", 0.0789, 0.0111, 0.6699], ["H", "4e", 0.2937, 0.6029, 0.8769], ["H", "4e", 0.1978, 0.1002, 0.4384], ["H", "4e", 0.49, 0.142, 0.3712]], "relaxed_in": "r²SCAN+U+rVV10 (U = 2.4 eV on Ni)", "starting_structure": "a measured one from the Crystallography Open Database"}, "ground_state": {"method": "r²SCAN+U+rVV10", "program": "our DFT code", "energy_above_hull_meV_per_atom": 329, "magnetic_order": "none"}, "run_times": {"this_property": ["Our DFT code, r²SCAN+U+rVV10 single point with Bader charges (58 atoms, 88 k-points): 67 s on 16 vCPUs (AMD EPYC)."]}}